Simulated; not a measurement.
{"formula": "Na2Sr7Al6F34", "space_group": "C2/m", "property": "band gap", "method": {"name": "HSE06, without phonons or spin–orbit coupling, but for the values that name the coupling", "program": "dft"}, "notes": ["Coordinates of k are in the reciprocal axes of the conventional cell."], "structure": {"cell": {"a": 16.051, "b": 10.803, "c": 7.238, "beta": 101.16}, "sites": [["Na", "2a", 0, 0, 0], ["Na", "2c", 0, 0, 0.5], ["Sr", "2b", 0, 0.5, 0], ["Sr", "4i", 0.2387, 0, 0.8744], ["Sr", "8j", 0.1452, 0.1993, 0.302], ["Al", "4i", 0.3304, 0, 0.4552], ["Al", "8j", 0.1102, 0.2572, 0.7994], ["F", "4i", 0.0767, 0, 0.2807], ["F", "4i", 0.254, 0, 0.2346], ["F", "4i", 0.3966, 0, 0.6847], ["F", "8j", 0, 0.2804, 0.797], ["F", "8j", 0.0944, 0.1486, 0.6092], ["F", "8j", 0.1062, 0.3826, 0.6278], ["F", "8j", 0.1157, 0.1297, 0.9647], ["F", "8j", 0.1311, 0.3678, 0.9954], ["F", "8j", 0.2221, 0.2404, 0.8122], ["F", "8j", 0.2326, 0.383, 0.4583]], "relaxed_in": "r²SCAN", "starting_structure": "a measured one from the Crystallography Open Database"}, "values": {"band_gap_eV": 9.53, "gap_type": "direct", "valence_top_at": "Γ", "conduction_bottom_at": "Γ", "least_direct_gap_eV": 9.53, "band_gap_with_spin_orbit_eV": 9.53}, "ground_state": {"method": "r²SCAN", "program": "dft", "energy_above_hull_meV_per_atom": 0, "band_gap_eV": 8.15, "magnetic_order": "none"}, "notes_on_the_results": {"notes": ["The valence bands are as high at the zone-boundary point k = (1, 0, 0), to within 0.01 eV.", "Spin–orbit coupling doesn't change the gap in r²SCAN on this structure, and so is taken not to change HSE06's."], "on_the_method": {"known_error": "In our tests on 19 halides to which it gave over 6 eV, HSE06 was 2 eV narrower than the measured gap on average."}}, "run_times": {"this_property": ["HSE06 single point with band energies (49 atoms, 9 k-points, bands at 5 k-points): 43 s on 16 vCPUs (AMD EPYC).", "r²SCAN+SOC single point with band energies (49 atoms, 18 k-points, with a search for the band edges over many further k-points): 50 s on 16 vCPUs (AMD EPYC).", "Together these used 25 vCPU-minutes.", "Of these, the runs added for a study of the band edges with spin–orbit coupling (methods run: r²SCAN+SOC) used 13 vCPU-minutes.", "A calculation may also rest on runs that weren't added for it."]}}